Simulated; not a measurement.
{"formula": "AcPuO5H", "space_group": "C2/c", "property": "effective masses", "method": {"name": "r²SCAN without spin–orbit coupling or phonons, as the bare bands' conductivity masses, averaged over each edge's carriers at 300 K", "program": "The DFT code and BoltzTraP2 26.3.1"}, "notes": ["A carrier's mass is the harmonic mean over directions.", "The distance to the next band is the least at one k-point, among the states within 0.1 eV of the edge.", "The masses are averaged over magnetic domains.", "The moments are held in their order, which a real crystal may have lost at 300 K. Another order, even of nearly the same energy, can halve or double a heavy mass.", "Values are capped at 50 mₑ. A heavier mass is only rough, and the interpolation's noise can make it far too light.", "In reality an actinide's 5f bands are much changed by spin–orbit coupling and by correlation, which are left out, so the figures for any edge that is made of them are only a rough guide.", "The remaining notes are on the crystal's structure and ground state.", "A partly filled 5f shell has several states in r²SCAN, and a calculation can end in one that is up to 0.1 eV per atom above the lowest, with another gap and another ranking of the magnetic orders.", "r²SCAN puts the filled 5f levels of plutonium too high and the empty ones too low, so the real gap may be much wider than r²SCAN's, as it was by 1.5 to 2 eV in our tests of three dioxides.", "With spin–orbit coupling a gap in r²SCAN is usually too narrow, so it needn't be nearer the real one than the gap without.", "r²SCAN can choose the wrong magnetic order, or give one to a crystal that really has none."], "caution": "Some of these results are doubtful; see the notes after them.", "structure": {"cell": {"a": 6.516, "b": 9.391, "c": 7.56, "beta": 98.55}, "sites": [["Ac", "4e", 0, 0.3728, 0.25], ["Pu", "4a", 0, 0, 0], ["O", "4e", 0, 0.1132, 0.25], ["O", "8f", 0.112, 0.1836, 0.6366], ["O", "8f", 0.209, 0.4534, 0.993], ["H", "4e", 0, 0.8015, 0.25]], "relaxed_in": "r²SCAN", "starting_structure": "a calculated one from the Alexandria database"}, "values": {"electron_mass_mₑ": 7.7, "electron_masses_by_direction_mₑ": {"along c": 2.6, "along b": "over 50", "normal to the bc plane": "over 50"}, "electron_density_of_states_mass_mₑ": 11, "effective_density_of_conduction_states_at_300_K_per_cm3": 9.1e+20, "distance_to_the_next_conduction_band_of_its_spin_eV": 0.18, "hole_mass_mₑ": 18, "hole_masses_by_direction_mₑ": {"at 2° from c": 8.2, "along b": 35, "at 2° from the normal to the bc plane": "over 50"}, "hole_density_of_states_mass_mₑ": 12, "effective_density_of_valence_states_at_300_K_per_cm3": 1e+21, "distance_to_the_next_valence_band_of_its_spin_eV": 0.02}, "ground_state": {"method": "r²SCAN", "program": "dft", "energy_above_hull_meV_per_atom": 69, "magnetic_order": "antiferromagnetic", "kind_of_order_is_decided_in_this_method": false}, "notes_on_the_results": {"notes": ["Electrons: 2.58 mₑ along c, 320 along b and 560 normal to the bc plane, with a harmonic mean of 7.65. Their density-of-states mass, with all bands and valleys, is 11.0 mₑ. At the edge's own wavevector, the next band of its spin lies 0.32 eV higher. Among the states within 0.1 eV of the edge, that vertical distance falls to about 0.18 eV.", "Holes: 8.20 mₑ at 2° from c, 35.2 along b and 74 at 2° from the normal to the bc plane, with a harmonic mean of 18.3. Their density-of-states mass, with all bands and valleys, is 12.1 mₑ. At the edge's own wavevector, the next band of its spin lies 0.16 eV lower. Among the states within 0.1 eV of the edge, that vertical distance falls to about 0.02 eV.", "The gap of these bands, 0.94 eV, is well under HSE06's, 2.62, so their edges may be other states than the real ones, or have other shapes.", "The magnetic cell is twice as large as the crystal's primitive cell. That folds the bands, so the next band can be the same one, brought from another wavevector.", "The remaining notes are on the crystal's structure and ground state.", "The ground state's moments on plutonium are the spins alone, without the orbital moments that spin–orbit coupling brings. The real moments on plutonium, and their order, may be quite different, or they may vanish.", "The magnetic order is undecided, since the lowest states are too close to rank with confidence.", "The ground state's band edges weren't searched for again with spin–orbit coupling, so its gap with that may be too wide."], "on_the_method": {"known_error": "We have no test on magnets or on bands as narrow as its electrons' and holes', whose masses depend strongly on the functional, and whose real carriers often hop as small polarons."}}, "run_times": {"this_property": ["r²SCAN single point with band energies, 5 runs (32 atoms, 96 k-points, spin-polarised): from 54 s (bands at 64 k-points) to 11 min (bands at 289 k-points) on 16 vCPUs, summing to 33 min.", "BoltzTraP2, band interpolation and Boltzmann transport (32 atoms, 12 bands, 415 irreducible k-points): 10 s on 4 vCPUs (AMD EPYC).", "Together these used 8.8 vCPU-hours."]}}